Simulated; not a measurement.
{"formula": "Al2BiSb", "space_group": "I-42d", "property": "refractive index and optical absorption", "method": {"name": "r²SCAN+rVV10 by independent particles, moved to HSE06's gap, without excitons, local fields, phonons or spin–orbit coupling", "program": "dft", "known_error": "In our tests on 54 crystals with direct gaps over 1.2 eV, it missed the refractive index measured below the gap by 3% on average, while Abbe numbers were about a quarter too high, and absorption near the edge was often only half the measured."}, "notes": ["The onsets share the error of HSE06's gap. In our tests on 56 compounds of Tl, Pb or Bi, HSE06 without spin–orbit coupling missed the measured gap by 0.5 eV on average, and was usually too wide.", "The remaining notes are on the crystal's structure and ground state.", "The ground state's two gaps alone don't show whether spin–orbit coupling has inverted the bands.", "Without spin–orbit coupling, the gap in r²SCAN+rVV10 of a compound of Pb, Bi or Po can be far wider than the real one, as it is in PbTe and Bi₂Te₃.", "With spin–orbit coupling a gap in r²SCAN+rVV10 is usually too narrow, unless the bands are inverted, so it needn't be nearer the real one than the gap without."], "caution": "Some of these results are doubtful; see the notes after them.", "values": {"refractive_index_at_long_wavelengths": 3.43, "electronic_permittivity": 11.8, "refractive_index_at_589_nm": 4.44, "refractive_index_at_589_nm_by_polarisation": {"across c": 4.43, "along c": 4.45}, "birefringence_at_long_wavelengths": 0.003, "birefringence_at_589_nm": 0.013, "abbe_number": null, "onset_of_direct_absorption_at_1_per_μm_eV": 1.35, "onset_above_band_gap_eV": 0.07, "onset_of_direct_absorption_at_10_per_μm_eV": 2.25, "direct_absorption_at_589_nm_per_μm": 5.5, "efficiency_of_an_ideal_solar_cell_0.5_μm_thick_by_direct_absorption_percent": 29.5}, "structure": {"cell": {"a": 6.247, "c": 12.489}, "sites": [["Al", "8d", 0.2591, 0.25, 0.125], ["Bi", "4a", 0, 0, 0], ["Sb", "4b", 0, 0, 0.5]], "relaxed_in": "r²SCAN+rVV10", "starting_structure": "a calculated one from the Alexandria database"}, "ground_state": {"method": "r²SCAN+rVV10", "program": "dft", "energy_above_hull_meV_per_atom": 14, "magnetic_order": "none"}, "notes_on_the_results": {"notes": ["Every transition is moved up by 0.18 eV, which makes the least direct gap 1.27 eV, as in HSE06. That is also its band gap.", "The transition across r²SCAN+rVV10's least direct gap, at Γ, is allowed: its Kane energy 2|p|²/m is 18.09 eV, as a mean over polarisations. That is summed over the 3 transitions within about 0.03 eV of the lowest.", "The polarisations' onsets lie close together: their spread, from where one reaches 1 per μm to where all do, is 0.01 eV.", "Up to 8 eV, the mean ε₂, smoothed, has peaks of 14 at 2.6 eV and 31 at 3.9 eV.", "Light of 589 nm lies above the direct gap, so the index there is the real part of a complex one, which we haven't tested and which can change fast with the wavelength. The mean index rises by 0.2447 from 656 to 486 nm, for an Abbe number of 14.1, which doesn't count, since the crystal absorbs at or near those wavelengths.", "Sunlight (AM1.5G) offers 36.6 mA/cm² above the band gap of 1.27 eV, of which a film 500 nm thick on a mirror, with no reflection at its front, absorbs 32.9. With only the radiative loss of a perfect absorber with that gap, a film's efficiency would be 29.5%.", "Spin–orbit coupling, which is left out, narrows the least direct gap by 0.42 eV, and may move the onsets by as much. The absorption at 589 nm could then be much stronger. A solar cell's efficiency could be far from this one."]}, "run_times": {"this_property": ["HSE06 single point with band energies (8 atoms, 75 k-points, bands at 3 k-points): 32 s on 16 vCPUs (AMD EPYC).", "r²SCAN+rVV10 single point with independent-particle optics, 2 runs (8 atoms, 75 k-points): 25 s (1 k-point for the optics, 14 empty bands) and 2.1 min (44 empty bands) on 4 vCPUs (AMD EPYC).", "Together these used 18 vCPU-minutes."]}}